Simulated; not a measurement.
{"formula": "Zr2Zn3Ga3", "space_group": "Pmmm", "property": "plasma frequency and Fermi velocity", "method": {"name": "r²SCAN", "program": "The DFT code and BoltzTraP2 26.3.1", "known_error": "In our tests on 28 metals, its plasma frequencies missed the measured ones by 13% in the median and were mostly too high, most of all in the magnets Fe and FeSn, at 1.7 and 2.6 times the measured."}, "notes": ["BoltzTraP2 interpolated the bands from 272 irreducible k-points. The sums over the Fermi surface are at 300 K, without spin–orbit coupling. The plasma frequency is Drude's, unscreened. All electrons are taken to have one mean free path λ, which isn't calculated. Correlations that make electrons heavier are left out."], "structure": {"cell": {"a": 4.031, "b": 4.079, "c": 7.995}, "sites": [["Zr", "2q", 0, 0, 0.2536], ["Zn", "1e", 0, 0.5, 0], ["Zn", "2t", 0.5, 0.5, 0.2412], ["Ga", "1b", 0.5, 0, 0], ["Ga", "1d", 0.5, 0, 0.5], ["Ga", "1g", 0, 0.5, 0.5]], "relaxed_in": "r²SCAN", "starting_structure": "a calculated one from the Alexandria database"}, "values": {"plasma_frequency_eV": 5.23, "rms_fermi_velocity_1e5_m_per_s": 8.22, "resistivity_times_mean_free_path_1e-16_ohm_m2": 15.7, "lowest_plasma_frequency_eV": 5.0, "highest_plasma_frequency_eV": 5.39, "resistivity_times_mean_free_path_along_best_axis_1e-16_ohm_m2": 14.3, "resistivity_times_mean_free_path_along_worst_axis_1e-16_ohm_m2": 19.1}, "ground_state": {"method": "r²SCAN", "program": "dft", "energy_above_hull_meV_per_atom": 0, "magnetic_order": "none"}, "notes_on_the_results": {"notes": ["The plasma frequency is 5.39 eV along a, 5.30 along b and 5.00 along c, with a root mean square of 5.23. On their own k-mesh, these sums have 0.25 states per eV and atom at the Fermi level.", "The resistivity times λ is 14.3 × 10⁻¹⁶ Ω m² along b, 14.4 along a and 19.1 along c, with a harmonic mean of 15.7."]}, "run_times": {"this_property": ["r²SCAN single point with band energies (8 atoms, 392 k-points, bands at 107 k-points): 18 s on 4 vCPUs (AMD EPYC).", "r²SCAN single point with band energies, 2 runs (8 atoms, 392 k-points): 8 s (bands at 272 k-points) and 12 s (bands at 320 k-points) on 16 vCPUs (AMD EPYC).", "BoltzTraP2, band interpolation and Boltzmann transport, 2 runs (8 atoms, 5 bands): 14 s (272 irreducible k-points) and 15 s (107 irreducible k-points) on 4 vCPUs (AMD EPYC).", "Together these used 8.5 vCPU-minutes."]}}